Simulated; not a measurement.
{"formula": "Cu2TeSe3", "space_group": "Cc", "property": "Seebeck coefficient against doping and temperature", "of": {"carriers": "holes"}, "method": {"name": "Boltzmann equation at a constant relaxation time, on HSE06's bands with spin–orbit coupling, as our own script fitted them to its levels and r²SCAN's", "program": "The DFT code and BoltzTraP2 26.3.1", "known_error": "In our tests on 16 doped crystals with gaps under 1 eV in r²SCAN, it missed 66 measured coefficients by 20 μV/K in the median, and nine in ten by under 70."}, "notes": ["BoltzTraP2 interpolated the bands from 509 k-points that symmetry leaves distinct, and misses further points near the edges by about 3 meV.", "Each mass is that of one parabolic band with as many holes and the same conductivity or Seebeck coefficient. Those are of the holes alone, and count the undoped crystal's own among them.", "The values without an axis are for grains of all orientations side by side. In so low a symmetry the axes are the conductivity's principal ones, which are found anew at each doping and temperature.", "While one sign of carrier conducts, the coefficient depends on how the relaxation time changes with energy, and not on its length. The second set of values has scattering in proportion to the density of states, which in doped crystals missed measurements by more, nearly always falling short, and sometimes had the wrong sign.", "Doping only moves the Fermi level in the static crystal's bands, which is crude at 10²¹ per cm³. Phonon drag and polarons are left out, and whether the crystal can be so doped or so heated isn't calculated.", "The remaining notes are on the crystal's structure and ground state.", "r²SCAN puts Cu's and Ag's filled d levels too high, so such a compound's gap is typically 0.6 to 1.1 eV too narrow, and can close."], "caution": "Some of these results are doubtful; see the notes after them.", "structure": {"cell": {"a": 6.773, "b": 11.558, "c": 7.581, "beta": 109.39}, "sites": [["Cu", "4a", 0, 0.0588, 0], ["Cu", "4a", 0.0455, 0.2601, 0.5172], ["Te", "4a", 0.0082, 0.3677, 0.9713], ["Se", "4a", 0.3646, 0.0604, 0.0403], ["Se", "4a", 0.406, 0.3965, 0.1572], ["Se", "4a", 0.4131, 0.2849, 0.6814]], "relaxed_in": "r²SCAN", "starting_structure": "a calculated one from the Alexandria database"}, "values": {"net_doping_per_cm3": [1e+18, 1e+19, 1e+20, 1e+21], "seebeck_coefficient_microvolt_per_K": {"300 K": [539, 344, 174, 65], "600 K": [663, 465, 275, 113], "900 K": [541, 524, 331, 151]}, "seebeck_coefficient_with_scattering_by_density_of_states_microvolt_per_K": {"300 K": [456, 261, 97, 23], "600 K": [568, 371, 186, 49], "900 K": [202, 430, 245, 81]}, "seebeck_coefficient_by_axis_microvolt_per_K": {"best conducting": {"300 K": [535, 340, 167, 60], "600 K": [652, 455, 265, 103], "900 K": [545, 511, 318, 138]}, "second": {"300 K": [540, 346, 179, 66], "600 K": [668, 471, 281, 119], "900 K": [549, 532, 339, 161]}, "third": {"300 K": [557, 363, 196, 81], "600 K": [691, 494, 302, 132], "900 K": [510, 549, 356, 172]}}, "conductivity_over_relaxation_time_1e18_per_ohm_m_s": {"300 K": [0.031, 0.31, 2.9, 26], "600 K": [0.027, 0.27, 2.7, 23], "900 K": [0.029, 0.23, 2.3, 20]}, "conductivity_over_relaxation_time_by_axis_1e18_per_ohm_m_s": {"best conducting": {"300 K": [0.054, 0.54, 5.0, 40], "600 K": [0.045, 0.44, 4.3, 34], "900 K": [0.045, 0.36, 3.5, 29]}, "second": {"300 K": [0.029, 0.29, 2.8, 26], "600 K": [0.027, 0.27, 2.6, 23], "900 K": [0.029, 0.23, 2.3, 20]}, "third": {"300 K": [0.01, 0.1, 1.0, 12], "600 K": [0.011, 0.11, 1.1, 11], "900 K": [0.014, 0.1, 1.0, 10]}}, "undoped_seebeck_coefficient_microvolt_per_K": {"600 K": -147, "900 K": -32}, "undoped_seebeck_coefficient_with_scattering_by_density_of_states_microvolt_per_K": {"600 K": -614, "900 K": -366}, "undoped_seebeck_coefficient_by_axis_microvolt_per_K": {"best conducting": {"600 K": -44, "900 K": 0}, "second": {"600 K": -195, "900 K": -33}, "third": {"600 K": -332, "900 K": -121}}, "undoped_conductivity_over_relaxation_time_1e18_per_ohm_m_s": {"600 K": 0.0004, "900 K": 0.019}, "undoped_conductivity_over_relaxation_time_by_axis_1e18_per_ohm_m_s": {"best conducting": {"600 K": 0.00058, "900 K": 0.027}, "second": {"600 K": 0.00042, "900 K": 0.019}, "third": {"600 K": 0.00021, "900 K": 0.0099}}, "undoped_carriers_of_each_sign_per_cm3": {"600 K": 6000000000000000.0, "900 K": 3.6e+17}, "fermi_level_below_the_valence_band_top_eV": {"300 K": [-0.09, -0.03, 0.05, 0.19], "600 K": [-0.25, -0.13, -0.01, 0.17], "900 K": [-0.44, -0.27, -0.09, 0.13]}, "conductivity_mass_in_electron_masses": {"300 K": [0.91, 0.91, 0.96, 1.1], "600 K": [1.0, 1.0, 1.1, 1.2], "900 K": [1.2, 1.2, 1.2, 1.4]}, "seebeck_mass_in_electron_masses": {"300 K": [1.4, 1.4, 1.6, 2.2], "600 K": [1.9, 1.9, 1.9, 2.1], "900 K": [2.0, 2.0, 2.0, 2.1]}, "highest_power_factor_over_relaxation_time_1e10_W_per_m_K2_s": {"300 K": 13, "600 K": 31, "900 K": 45}, "doping_at_that_power_factor_per_cm3": {"300 K": 5e+20, "600 K": 6e+20, "900 K": 8e+20}, "seebeck_coefficient_at_that_power_factor_microvolt_per_K": {"300 K": 93, "600 K": 148, "900 K": 165}, "with_a_coefficient_of_at_least_100_microvolt_per_K": {"highest_power_factor_over_relaxation_time_1e10_W_per_m_K2_s": {"300 K": 13}, "doping_at_that_power_factor_per_cm3": {"300 K": 4e+20}, "seebeck_coefficient_at_that_power_factor_microvolt_per_K": {"300 K": 101}}, "gap_of_these_bands_eV": 0.97}, "ground_state": {"method": "r²SCAN", "program": "dft", "energy_above_hull_meV_per_atom": 57, "magnetic_order": "none"}, "notes_on_the_results": {"notes": ["The bands are r²SCAN's, corrected by a fit to HSE06's own levels at 50 k-points. Near the edges the fit misses a point that is left out of it by about 10 meV, on average.", "The bands have a gap of 0.97 eV, against a gap of 0.42 eV in r²SCAN with spin–orbit coupling. HSE06 was made self-consistent on a thin k-mesh, which can widen a narrow gap by about 0.05 eV.", "Within 0.3 eV of their top, the valence bands have maxima at Γ (one valley), at Γ (one valley, in one spin–orbit branch, 0.12 eV lower), at a point near k = (0, 0, 0.17) (2 valleys, in one spin–orbit branch, 0.24 eV lower) and at Γ (one valley, in one spin–orbit branch, 0.29 eV lower). Here k is in the reciprocal axes of the conventional cell. Near the valence band's top the fit misses one of HSE06's own levels by 25 meV, so a valley there may be only the fit's, and the holes' masses and coefficients may be well off. Valleys with a barrier of under 15 meV between them count as one. Where the coupling parts the spins, a valley that is named for a point may lie beside it.", "The undoped crystal's own electrons and holes change the coefficient by 10 μV/K or more up to 10¹⁸ per cm³ at 900 K, and the second set's often at heavier doping and lower temperature too. Those values hang on the gap, and on giving electrons and holes the same relaxation time.", "The undoped values hang on the gap, and the coefficient above all on the assumption that electrons and holes have the same relaxation time. At 600 K they hold only for a perfect crystal, since a real one's defects can outnumber so few carriers. At 300 K the gap is too wide for the sums to give them.", "The highest power factor is sought among the dopings of 10¹⁷ to 10²¹ per cm³ that give the coefficient the carriers' own sign, and leave the Fermi level within 0.5 eV of the gap. At 300 K its coefficient is under 100 μV/K in size, so the carriers' own conduction of heat would leave a poor thermoelectric."]}, "run_times": {"this_property": ["r²SCAN+SOC single point with band energies, 12 runs (12 atoms, 84 k-points): from 52 s (bands at 8 k-points) to 2.1 min (bands at 61 k-points) on 16 vCPUs (Intel Xeon), summing to 20 min.", "Gaussian-process model of a hybrid's correction to the bands, 4 runs: 4 to 6 s each on 4 vCPUs (Intel Xeon), summing to 20 s.", "HSE06+SOC single point with band energies, 6 runs (12 atoms, 18 k-points, light settings): from 2.8 min to 5.0 min (both of those: bands at 6 k-points) on 32 vCPUs (Intel Xeon), summing to 22 min.", "BoltzTraP2, band interpolation and Boltzmann transport (12 atoms, 20 bands, 509 irreducible k-points): 8 s on 4 vCPUs (Intel Xeon).", "BoltzTraP2, band interpolation and search for valleys (12 atoms, 20 bands, 509 irreducible k-points): 4 s on 4 vCPUs (Intel Xeon).", "Together these used 17 vCPU-hours."]}}